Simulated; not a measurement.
{"formula": "La2AuIn", "space_group": "P4/mmm", "property": "orbital make-up of the electronic states", "method": {"name": "r²SCAN, with Löwdin's projections of the states", "program": "our DFT code", "known_error": "In our tests on 61 crystals, our DFT code and VASP agreed within 0.05 eV on a centre and 1 point on a share nine times in ten, but another choice of orbitals often changes a share by 10 to 60% of itself, and typically moves a centre by 0.1 eV, or by 0.3 for an early metal's d and 0.7 for a metal's p."}, "notes": ["Our DFT code projects the states on free atoms' orbitals, made orthogonal by Löwdin's method, and our own script averages over energy, so counts and shares are approximate.", "A shell's centre is the mean energy of the middle 80% of its filled states, over all its element's atoms, and its marks are the means around their 10% and 90% points. Its count includes its share of the bonds, so a formally empty shell has one too.", "Energies are from the Fermi level, and states are counted down to −12 eV, or −17 for La 5d, In 5s and In 5p. A shell may have gaps between its marks, so its centre is a mean and needn't be a level. Weight in a distant band can pull a mark far out, and the centre too.", "Densities of states are of both spins, and are converged to about 5%, except beside narrow peaks and in dips. Those at the Fermi level are averaged over about 0.1 eV, so beside a steep edge they take in its tail.", "The rest of the states lies in shells that aren't named, such as most elements' outer s, or in no orbital, as between the atoms. Most metals' empty p shells aren't projected on, so their neighbours' counts and shares take in part of that weight.", "The d shell of La is wide enough to take in part of the neighbours' states, so its weight in the filled states and at the Fermi level can be too high.", "The f shell of La is empty in the free atom, so its count is mixed in from other states, and its weight in the filled states and at the Fermi level depends much on the projection.", "These states are calculated without spin–orbit coupling, which would split Au 5d and In 5p."], "structure": {"cell": {"a": 3.776, "c": 8.093}, "sites": [["La", "2g", 0, 0, 0.232], ["Au", "1c", 0.5, 0.5, 0], ["In", "1d", 0.5, 0.5, 0.5]], "relaxed_in": "r²SCAN", "starting_structure": "a calculated one from the Alexandria database"}, "values": {"filled_shells": {"La 5d": {"electrons_per_atom": 2.2, "centre_eV": -2.08, "lower_mark_eV": -5.3, "upper_mark_eV": -0.2}, "La 4f": {"electrons_per_atom": 0.2, "centre_eV": -1.55, "lower_mark_eV": -4.9, "upper_mark_eV": -0.1}, "Au 5d": {"electrons_per_atom": 9.6, "centre_eV": -4.87, "lower_mark_eV": -5.3, "upper_mark_eV": -4.3}, "In 5s": {"electrons_per_atom": 1.2, "centre_eV": -5.26, "lower_mark_eV": -6.3, "upper_mark_eV": -3.4}, "In 5p": {"electrons_per_atom": 2.0, "centre_eV": -1.39, "lower_mark_eV": -3.9, "upper_mark_eV": -0.3}}, "states_at_the_fermi_level_per_eV_per_atom": 0.78, "mean_states_per_eV_per_atom_in_ranges_from_the_fermi_level": {"−1.5 to 0 eV": 0.74, "−0.3 to 0 eV": 0.83, "0 to 0.3 eV": 0.88, "0 to 1.5 eV": 1.29}, "shares_at_the_fermi_level_percent": {"La 5d": 64, "In 5p": 14, "La 4f": 7, "Au 5d": 3, "In 5s": 1, "the rest": 11}, "states_at_the_fermi_level_per_eV_per_atom_of_its_element": {"La 5d": 1.01, "La 4f": 0.11, "Au 5d": 0.09, "In 5s": 0.04, "In 5p": 0.44}}, "ground_state": {"method": "r²SCAN", "program": "our DFT code", "energy_above_hull_meV_per_atom": 46, "magnetic_order": "none"}, "notes_on_the_results": {"notes": ["Within 1.5 eV of the Fermi level the density of states, per eV and atom and averaged over about 0.1 eV, is highest (2.54) at the upper end of that range. Within 1.5 eV of the Fermi level it is lowest (0.52) at −1.25 eV."]}, "run_times": {"this_property": ["Our DFT code, r²SCAN single point with density of states (4 atoms, 500 k-points, 2,312-point k-mesh for the density of states): 26 s on 4 vCPUs (AMD EPYC)."]}}